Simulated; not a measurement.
{"series": "The Pd vacancy on Pd2Si (Fe2P type)", "what_changes": "the face", "about": "These values are gathered from the members' own records, and the series may have further members that aren't given here. A pair of members is compared in the methods that have both. The methods disagree on it if two put it in opposite orders, each by more than any stated margin, and it's otherwise too close to tell if one is within that margin. Signs are counted likewise. A percentage is null where the mean size is within the margin. Agreement between methods doesn't show that they're right.", "quantities": [{"quantity": "its migration barrier in the easiest direction, in eV", "methods_and_checks": ["Plane-wave DFT, on the structures of each member's meta-GGA, which began from a learned potential's search. PBEsol and RPBE are single points. A migration barrier is the highest saddle of the lowest route found on which the defect advances without end, over the lowest form that has the same atoms, which needn't lie on that route. The faces are bare and relaxed, and are ideal cuts unless a note says otherwise. A plane's energy here is the mean of an ideal cut's two sides, so a single face of another plane can be lower. This method missed its lab check. The main method differed from 11 measured barriers of a metal's own adatom, on faces of Al, Cu, Ir, Rh and W, by 22% on average (9 too high), and gave no value for 1 more. Our limit for passing is 20%. Vacancies, formation energies and compounds' faces are unchecked."], "members": [{"member": "(10-10)", "note": "Its cell has 90 sites.", "r²SCAN": 0.58, "PBEsol": 0.66, "RPBE": 0.51}, {"member": "(10-11)", "note": "Its cell has 87 sites.", "r²SCAN": 1.75, "PBEsol": 1.89, "RPBE": 1.49}, {"member": "(11-20)", "note": "Its cell has 78 sites. In r²SCAN the Pd adatom on (11-20) forms for under 0.15 eV, so in equilibrium this face wouldn't stay as it was cut. In r²SCAN the Pd vacancy on (11-20) forms for under 0.15 eV, so in equilibrium this face wouldn't stay as it was cut.", "r²SCAN": 1.14, "PBEsol": 1.39, "RPBE": 0.95}, {"member": "(11-21)", "note": "Its cell has 108 sites. Its face's top atoms have shifted, to a form that DFT puts under the ideal cut.", "r²SCAN": 1.0, "PBEsol": 1.22, "RPBE": 0.86}], "agreement": {"margin": 0.05, "all methods": {"on_each_member's_sign": {"agree": 4, "disagree": 0}, "on_each_pair's_order": {"agree": 6, "disagree": 0}}, "PBEsol against r²SCAN": {"on_each_member's_sign": {"agree": 4, "disagree": 0}, "on_each_pair's_order": {"agree": 6, "disagree": 0}, "mean_difference": 0.172, "mean_absolute_difference_as_percent_of_the_mean_size": 15.4, "mean_absolute_difference_in_changes_between_members_as_percent_of_their_mean_size": 16.2}, "RPBE against r²SCAN": {"on_each_member's_sign": {"agree": 4, "disagree": 0}, "on_each_pair's_order": {"agree": 6, "disagree": 0}, "mean_difference": -0.165, "mean_absolute_difference_as_percent_of_the_mean_size": 14.8, "mean_absolute_difference_in_changes_between_members_as_percent_of_their_mean_size": 17.0}}}, {"quantity": "its activation energy in the easiest direction, with its effective formation from the bulk at the exact composition, in eV", "methods_and_checks": ["Plane-wave DFT, on the structures of each member's meta-GGA, which began from a learned potential's search. PBEsol and RPBE are single points. A migration barrier is the highest saddle of the lowest route found on which the defect advances without end, over the lowest form that has the same atoms, which needn't lie on that route. The faces are bare and relaxed, and are ideal cuts unless a note says otherwise. A plane's energy here is the mean of an ideal cut's two sides, so a single face of another plane can be lower. This method missed its lab check. The main method differed from 11 measured barriers of a metal's own adatom, on faces of Al, Cu, Ir, Rh and W, by 22% on average (9 too high), and gave no value for 1 more. Our limit for passing is 20%. Vacancies, formation energies and compounds' faces are unchecked."], "members": [{"member": "(10-10)", "note": "Its cell has 90 sites. The crystal distorts easily: one vacancy or antisite can shift half of the bulk cell's atoms by about 0.08 Å or more, so its defects' energies and entropies may depend on the cell more than most crystals' do. The perfect crystal is close to unstable: its cell's softest vibration, of 0.4 THz, goes to 0.8i THz when its lengths grow by 1%. So its harmonic entropies and prefactors, and the numbers of defects and rates that rest on them, may be off tenfold or more.", "r²SCAN": 0.88, "PBEsol": 1.04, "RPBE": 0.81}, {"member": "(10-11)", "note": "Its cell has 87 sites. The crystal distorts easily: one vacancy or antisite can shift half of the bulk cell's atoms by about 0.08 Å or more, so its defects' energies and entropies may depend on the cell more than most crystals' do. The perfect crystal is close to unstable: its cell's softest vibration, of 0.4 THz, goes to 0.8i THz when its lengths grow by 1%. So its harmonic entropies and prefactors, and the numbers of defects and rates that rest on them, may be off tenfold or more.", "r²SCAN": 2.04, "PBEsol": 2.21, "RPBE": 1.83}, {"member": "(11-21)", "note": "Its cell has 108 sites. Its face's top atoms have shifted, to a form that DFT puts under the ideal cut. The crystal distorts easily: one vacancy or antisite can shift half of the bulk cell's atoms by about 0.08 Å or more, so its defects' energies and entropies may depend on the cell more than most crystals' do. The perfect crystal is close to unstable: its cell's softest vibration, of 0.4 THz, goes to 0.8i THz when its lengths grow by 1%. So its harmonic entropies and prefactors, and the numbers of defects and rates that rest on them, may be off tenfold or more.", "r²SCAN": 1.67, "PBEsol": 1.93, "RPBE": 1.45}], "agreement": {"margin": 0.05, "all methods": {"on_each_member's_sign": {"agree": 3, "disagree": 0}, "on_each_pair's_order": {"agree": 3, "disagree": 0}}, "PBEsol against r²SCAN": {"on_each_member's_sign": {"agree": 3, "disagree": 0}, "on_each_pair's_order": {"agree": 3, "disagree": 0}, "mean_difference": 0.197, "mean_absolute_difference_as_percent_of_the_mean_size": 12.9, "mean_absolute_difference_in_changes_between_members_as_percent_of_their_mean_size": 8.6}, "RPBE against r²SCAN": {"on_each_member's_sign": {"agree": 3, "disagree": 0}, "on_each_pair's_order": {"agree": 3, "disagree": 0}, "mean_difference": -0.167, "mean_absolute_difference_as_percent_of_the_mean_size": 10.9, "mean_absolute_difference_in_changes_between_members_as_percent_of_their_mean_size": 12.9}}}]}